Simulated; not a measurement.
{"formula": "Pd2CuSb", "space_group": "Fm-3m", "property": "Mössbauer parameters", "of": {"nucleus": "121Sb"}, "method": {"name": "r²SCAN", "program": "dft", "known_error": "In our tests its isomer shifts missed 16 measured ones by 0.5 mm/s on average, and its quadrupole couplings missed 83 measured ones of various elements, three of them Sb's, by 10% in the median."}, "notes": ["The parameters are for atoms at rest. Velocities are for the γ ray of 37.13 keV.", "The isomer shift is against InSb, from the density at the nucleus by a straight line that is fitted to the measured shifts of 16 sites. In our tests that line put InSb itself at +0.47 mm/s, and not at zero. How well it ranks similar crystals hasn't been tested.", "The values leave out spin–orbit coupling."], "values": {"sites": {"Sb": {"isomer_shift_mm_per_s": 1.27, "quadrupole_coupling_mm_per_s": 0}}}, "structure": {"cell": {"a": 6.311}, "sites": [["Pd", "8c", 0.25, 0.25, 0.25], ["Cu", "4a", 0, 0, 0], ["Sb", "4b", 0.5, 0.5, 0.5]], "relaxed_in": "r²SCAN", "starting_structure": "a calculated one from the Alexandria database"}, "ground_state": {"method": "r²SCAN", "program": "dft", "energy_above_hull_meV_per_atom": 53, "magnetic_order": "none"}, "notes_on_the_results": {"notes": ["By Löwdin's projections, Sb's valence shell holds 1.59 s and 3.51 p electrons. These counts move charge from anions to cations, so they compare only between sites with like neighbours, and to about 0.03 electron. In a few test crystals an s electron was worth about −19 mm/s of shift, and a p electron +1."]}, "run_times": {"this_property": ["r²SCAN single point with electric field gradients, 2 runs (4 atoms): 13 s (18×18×18 k-mesh) and 24 s (25×25×25 k-mesh) on 4 vCPUs (AMD EPYC).", "r²SCAN single point (4 atoms, 15×15×15 k-mesh): 13 s on 4 vCPUs (AMD EPYC).", "Together these used 3.3 vCPU-minutes."]}}